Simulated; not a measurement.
{"formula": "Sr3Al2P4", "space_group": "Pnnm", "property": "band gap", "method": {"name": "HSE06, without phonons or spin–orbit coupling, but for the values that name the coupling", "program": "dft", "known_error": "In our tests on 150 semiconductors to which it gave 1 to 4 eV, HSE06 missed the measured gap by 0.3 eV on average, and was up to about 1 eV too narrow in ionic ones."}, "notes": ["Coordinates of k are in the reciprocal axes of the conventional cell."], "values": {"band_gap_eV": 1.47, "gap_type": "direct", "valence_top_at": "Γ", "conduction_bottom_at": "Γ", "least_direct_gap_eV": 1.47, "band_gap_with_spin_orbit_eV": 1.47}, "structure": {"cell": {"a": 6.997, "b": 15.766, "c": 4.081}, "sites": [["Sr", "2a", 0, 0, 0], ["Sr", "4g", 0.3006, 0.2038, 0], ["Al", "4g", 0.1176, 0.421, 0], ["P", "4g", 0.2203, 0.5649, 0], ["P", "4g", 0.2718, 0.8446, 0]], "relaxed_in": "r²SCAN+rVV10", "starting_structure": "a guess, made by putting other elements into another crystal's structure, and relaxing or resizing it with learned potentials"}, "ground_state": {"method": "r²SCAN+rVV10", "program": "dft", "energy_above_hull_meV_per_atom": 29, "band_gap_eV": 1.07, "magnetic_order": "none"}, "notes_on_the_results": {"notes": ["The valence bands are as high at a point near k = (0.28, 0, 0), to within 0.01 eV.", "Spin–orbit coupling doesn't change the gap in r²SCAN on this structure, and so is taken not to change HSE06's.", "The remaining notes are on the crystal's structure and ground state.", "The crystal lies 29 meV per atom above another structure of this formula, one from the Materials Project in space group C2/c."]}, "run_times": {"this_property": ["HSE06 single point with band energies (18 atoms, 32 k-points, bands at 3 k-points): 19 s on 32 vCPUs (AMD EPYC).", "r²SCAN single point, 2 runs (18 atoms): 11 s (24 k-points) and 22 s (100 k-points) on 4 vCPUs (AMD EPYC).", "r²SCAN single point with band energies (18 atoms, 24 k-points, bands at 72 k-points): 13 s on 16 vCPUs (AMD EPYC).", "r²SCAN single point with band energies, 2 runs (18 atoms, 24 k-points): 16 s (bands at 10 k-points) and 17 s (bands at 15 k-points) on 4 vCPUs (AMD EPYC).", "r²SCAN+SOC single point with band energies (18 atoms, 24 k-points, with a search for the band edges over many further k-points): 19 s on 16 vCPUs (AMD EPYC).", "Together these used 23 vCPU-minutes.", "Of these, the runs added for a study of the band edges with spin–orbit coupling (methods run: r²SCAN, r²SCAN+SOC) used 13 vCPU-minutes.", "A calculation may also rest on runs that weren't added for it."]}}